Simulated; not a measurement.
{"formula": "InGaP2", "space_group": "R3m", "property": "point defect", "of": {"defect": "interstitial Ga"}, "method": {"name": "HSE06 supercell at one k-point, with the atoms held where r²SCAN left them after a search in PBEsol, and corrected for its size", "program": "VASP 6.6.1, with our DFT code for the band gap and the permittivities, and pydefect 0.10.1 for the correction", "known_error": "This sort of defect wasn't checked systematically, but donors' levels deeper than 0.1 eV were 0.3 eV from measured ones on average, and anion vacancies' 0.5 eV."}, "notes": ["Charges from +3 to +1 were calculated, in a supercell of 48 atoms whose images lie 10.6 Å apart. There, at one mean-value k-point, away from Γ, VASP relaxed eight defect structures with PBEsol, and then, with r²SCAN, the best at each charge that the defect held. A relaxation stops, often at its first step in the second functional, once it is predicted to gain under 4 meV more in the first or 8 meV in the second, and that gain is counted. One that runs out of steps may have up to 50 meV left. The size correction (after Kumagai and Oba) uses a static permittivity of 12.2 to 12.4 by axis.", "Each charge's spin was chosen at a k-point that splits degenerate levels, and in PBEsol unless another came close there, so a higher one may be the true one. Only its likeliest places were calculated, so a lower one may have been missed. Only the nearest neighbours are listed, so longer bonds may be left out."], "caution": "Some of these results are doubtful; see the notes after them.", "structure": {"cell": {"a": 4.014, "c": 19.761}, "sites": [["In", "3a", 0, 0, 0], ["Ga", "3a", 0, 0, 0.4997], ["P", "3a", 0, 0, 0.1293], ["P", "3a", 0, 0, 0.6187]], "relaxed_in": "r²SCAN", "starting_structure": "a calculated one from the Materials Project"}, "values": {"host_band_gap_eV": 1.49, "stable_charges": [3, 2, 1, 0], "further_charges_may_be_stable": true, "transition_levels": [{"charges": "+3/+2", "above_valence_band_eV": 0.45, "below_conduction_band_eV": 1.04}, {"charges": "+2/+1", "above_valence_band_eV": 0.59, "below_conduction_band_eV": 0.9}, {"charges": "+1/0", "above_valence_band_eV": 1.47, "below_conduction_band_eV": 0.01, "kind": "shallow donor"}]}, "ground_state": {"method": "r²SCAN", "program": "our DFT code", "energy_above_hull_meV_per_atom": 42, "magnetic_order": "none"}, "notes_on_the_results": {"notes": ["VASP then ran HSE06 on three of the defect's structures and on the perfect cell, with the atoms held. Those are the states that were stable in r²SCAN or might become so, and the hybrid hasn't tested any other charge. The valence-band top is the perfect cell's highest level, moved by r²SCAN's step from its k-point to the true top, and the gap of 1.5 eV is HSE06's by our DFT code.", "As the Fermi level rises through the gap, the defect's charge goes from +3 to +2, then +1, then 0. (+3/+2) lies 0.45 eV above the valence-band top and 1.04 eV below the conduction-band bottom. (+2/+1) lies 0.59 eV above the valence-band top and 0.90 eV below the conduction-band bottom. (+1/0) is shallow: no supercell had that charge, and a hydrogen-like model with a calculated band mass of 0.13 free-electron masses binds it by roughly 0.012 eV. No negative state was found to be stable in the gap.", "Counting from the valence-band top, the study from r²SCAN's energies, in the same gap, has (+3/+2) at 0.40 eV; (+2/+1) at 0.58 eV; (+1/0) shallow, about 0.012 eV from the conduction-band bottom by a hydrogen-like model.", "At a charge of +3, it has 4 P at 2.36 to 2.40 Å. At a charge of +2, with one unpaired electron and 34% of the atoms' spin on one Ga, it has 4 P at 2.40 to 2.42 Å. At a charge of +1, it has 4 P at 2.56 to 2.60 Å, 3 Ga at 2.91 to 2.98 Å and 3 In at 2.95 to 3.00 Å.", "No run was made at a charge of 0, so a deeper state there isn't ruled out. No run was made at a negative charge, since the search stops where PBEsol shows no level of the defect's own for more electrons, so such a state isn't ruled out.", "A shallow level's depth isn't the hybrid's own, since the model takes its mass and permittivity from the study in r²SCAN. The charge +2 is stable by only 0.07 eV, which is within this method's error, so it may not be stable at all.", "The remaining notes are on the crystal's structure and ground state.", "Another structure of this formula, one from Alexandria in space group I-42d, lies 30 meV per atom below the crystal.", "At its size, the gap in r²SCAN is typically 20 to 40% too narrow, by our tests, and can be under half the real one."]}, "run_times": {"this_property": ["Our DFT code, r²SCAN single point (4 atoms, 108 k-points): 6 s on 4 vCPUs (AMD EPYC).", "Our DFT code, HSE06 single point with band energies (4 atoms, 196 k-points, bands at 1 k-point): 26 s on 16 vCPUs (AMD EPYC).", "Our DFT code, r²SCAN single point with band energies (4 atoms, 196 k-points, bands at 4 k-points): 5 s on 4 vCPUs (AMD EPYC).", "Our DFT code, r²SCAN DFPT Γ-point phonons, permittivity and Born charges with their ground state (4 atoms, 256 k-points, 864-point k-mesh for the density and further k-points of its own for the field's response): 25 s on 16 vCPUs (AMD EPYC).", "pydefect, finite-size charge corrections, 14 runs: 2 to 3 s each on 4 vCPUs, summing to 34 s.", "Its runs, timed or not, include those on the perfect crystal, and the semilocal search for the defect's structures."]}}